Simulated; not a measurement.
{"formula": "Cu2(PO4)F", "space_group": "C2/c", "property": "phonon spectrum", "method": {"name": "harmonic phonons by finite displacements in r²SCAN", "program": "The DFT code for the forces and phonopy 4.13 for the interpolation, with our own scripts for the force constants and sums", "known_error": "In our tests of r²SCAN on magnetic insulators, mostly with a U, the highest optical frequency at Γ, without any longitudinal shift, was typically 1% from the measured one and at worst 35% (17 crystals), and the entropy, which lacks the spins' part, up to 22% too low (4)."}, "notes": ["The force constants are from frozen waves at 8 distinct wavevectors, on a superlattice that is at least 12 Å across.", "Its magnetic state has less symmetry than its space group, as has any distortion that comes with it, which can split modes, and where it makes two kinds of one named point, the softer is listed.", "The LO–TO splitting is from Born charges and ε∞ found by perturbation theory with PBEsol+U, on the crystal as relaxed in PBEsol+U, with a U of 7 eV on Cu, so the longitudinal modes and the highest frequency are less sure than the rest.", "The optical frequencies at Γ are without the shift of the longitudinal modes.", "The sums over the modes are given whether or not the crystal survives to each temperature, and leave out anharmonicity, thermal expansion and the spins' part.", "An instability between the calculated wavevectors could be missed, as could a weak one to a uniform strain.", "The Debye temperature is that of a Debye spectrum with the same mean frequency, and can lie far from the usual one, which rests on the sound waves.", "The dispersion's lines are in the reciprocal axes of the conventional cell, and run from Γ up to the wave that doubles the primitive cell. A point with * is interpolated, which is least sure for the lowest branches, and can make a real mode imaginary. At ζ = 0 the longitudinal modes have their shift for that direction. The moments make some equivalent directions unlike. Each line is only one of those, and its indices don't say which. Only the lowest and the highest modes are listed, and … stands for the rest.", "Wavevectors q are in the reciprocal axes of the conventional cell.", "The remaining notes are on the crystal's structure and ground state.", "r²SCAN can choose the wrong magnetic order, or give one to a crystal that really has none."], "caution": "The crystal's structure or ground state is in some doubt; see the notes after the results.", "structure": {"cell": {"a": 12.71, "b": 6.179, "c": 10.051, "beta": 119.2}, "sites": [["Cu", "8f", 0.0618, 0.2422, 0.0026], ["Cu", "8f", 0.1524, 0.3832, 0.3489], ["P", "8f", 0.1717, 0.1082, 0.8013], ["O", "8f", 0.0769, 0.0738, 0.6349], ["O", "8f", 0.137, 0.3046, 0.8679], ["O", "8f", 0.1824, 0.0853, 0.402], ["O", "8f", 0.2041, 0.3466, 0.1889], ["F", "8f", 0.0256, 0.3794, 0.4042]], "relaxed_in": "r²SCAN", "starting_structure": "a measured one from the Crystallography Open Database"}, "values": {"has_imaginary_modes": false, "highest_frequency_cm-1": 1139, "optical_frequencies_at_gamma_cm-1": [41, 71, 85, 88, 90, 96, 98, 107, 111, 114, 118, 123, 130, 137, 139, 149, 158, 161, 164, 170, 173, 175, 185, 186, 188, 195, 200, 203, 207, 216, 226, 230, 234, 235, 247, 249, 254, 261, 261, 263, 269, 277, 279, 286, 296, 311, 314, 322, 347, 397, 400, 401, 402, 408, 411, 420, 422, 452, 455, 460, 461, 479, 480, 489, 505, 540, 545, 560, 563, 573, 575, 580, 591, 608, 627, 639, 644, 947, 949, 950, 955, 983, 991, 993, 999, 1014, 1018, 1033, 1054, 1066, 1069, 1091, 1133], "highest_longitudinal_frequency_at_gamma_cm-1": 1139, "frequencies_at_zone_boundary_cm-1": {"q = (1, 0, 1/2)": [46, 49, 71, 71, 84, 84, 91, 91, 107, 108, 108, 108, 116, 116, 135, 135, 142, 142, 147, 147, 151, 152, 162, 163, 174, 174, 185, 185, 191, 191, 204, 205, 218, 219, 224, 225, 240, 240, 247, 248, 252, 253, 275, 276, 285, 285, 307, 307, 321, 321, 333, 334, 389, 390, 398, 398, 417, 417, 422, 422, 442, 443, 459, 460, 495, 495, 507, 508, 547, 547, 565, 566, 573, 573, 584, 585, 627, 628, 635, 636, 943, 944, 960, 962, 983, 988, 1008, 1013, 1023, 1024, 1051, 1051, 1076, 1076, 1112, 1113], "q = (0, 0, 1/2)": [49, 50, 63, 63, 75, 76, 89, 89, 95, 95, 106, 107, 119, 119, 132, 132, 136, 137, 154, 154, 158, 159, 175, 175, 177, 178, 195, 195, 208, 208, 214, 215, 226, 226, 232, 233, 236, 237, 241, 241, 248, 249, 256, 256, 283, 284, 291, 292, 327, 328, 335, 336, 398, 398, 405, 406, 411, 411, 419, 419, 454, 455, 462, 462, 479, 480, 497, 497, 545, 545, 562, 562, 573, 574, 586, 586, 633, 633, 636, 636, 948, 949, 952, 953, 981, 988, 994, 1000, 1021, 1021, 1036, 1037, 1082, 1084, 1133, 1133], "q = (1, 0, 0)": [49, 52, 73, 78, 78, 80, 91, 98, 99, 100, 107, 112, 118, 125, 129, 136, 137, 138, 149, 151, 154, 155, 160, 165, 176, 182, 185, 193, 194, 196, 199, 214, 217, 224, 224, 229, 234, 244, 246, 249, 254, 255, 264, 273, 276, 284, 301, 301, 315, 317, 333, 343, 387, 394, 398, 400, 406, 416, 426, 428, 445, 446, 451, 470, 492, 499, 503, 509, 542, 554, 562, 570, 572, 575, 578, 589, 618, 633, 633, 635, 943, 945, 956, 964, 981, 995, 999, 1011, 1017, 1029, 1036, 1045, 1091, 1101, 1104, 1111], "q = (1/2, 1/2, 0)": [54, 70, 71, 79, 82, 90, 94, 100, 101, 109, 115, 120, 123, 139, 143, 145, 149, 154, 156, 163, 167, 171, 176, 179, 181, 184, 192, 194, 201, 208, 211, 222, 224, 228, 231, 232, 235, 237, 247, 249, 253, 263, 268, 273, 276, 283, 287, 297, 307, 326, 332, 332, 346, 347, 356, 367, 407, 414, 423, 424, 452, 454, 461, 471, 485, 496, 503, 504, 539, 540, 559, 560, 577, 580, 594, 595, 630, 630, 646, 648, 948, 948, 952, 957, 982, 988, 996, 1005, 1036, 1042, 1045, 1066, 1069, 1090, 1106, 1108], "q = (1/2, 1/2, 1/2)": [60, 62, 77, 79, 81, 92, 96, 100, 105, 107, 108, 113, 126, 129, 138, 147, 148, 152, 158, 160, 163, 167, 178, 179, 184, 190, 193, 203, 203, 209, 216, 218, 225, 228, 230, 231, 240, 242, 245, 253, 259, 260, 265, 268, 276, 285, 290, 294, 312, 315, 330, 334, 348, 348, 353, 368, 411, 412, 414, 429, 450, 454, 463, 470, 492, 495, 501, 502, 536, 542, 559, 561, 578, 584, 589, 591, 630, 638, 643, 649, 947, 948, 952, 956, 983, 988, 994, 1006, 1032, 1039, 1046, 1068, 1070, 1100, 1101, 1105]}, "dispersion_cm-1": {"(ζ, 0, 0)": {"ζ = 0": [0, 0, 0, 56, 71, 85, 90, 96, 98, 106, 107, 114, 115, 118, 123, 130, 137, "…", 1054, 1066, 1091, 1106, 1133], "ζ = 1/2*": [41, 51, 57, 65, 79, 81, 89, 95, 97, 106, 107, 113, 118, 125, 128, "…", 1047, 1083, 1091, 1105, 1126], "ζ = 1": [49, 52, 73, 78, 78, 80, 91, 98, 99, 100, 107, 112, 118, 125, 129, "…", 1045, 1091, 1101, 1104, 1111]}, "(0, ζ, 0)": {"ζ = 0": [0, 0, 0, 41, 85, 88, 90, 96, 98, 98, 107, 111, 114, 118, 123, 130, 138, "…", 1054, 1069, 1091, 1106, 1133], "ζ = 1/2*": [56, 69, 73, 76, 84, 87, 87, 98, 103, 108, 114, 115, 133, 136, 142, "…", 1056, 1080, 1086, 1107, 1108], "ζ = 1": [49, 52, 73, 78, 78, 80, 91, 98, 99, 100, 107, 112, 118, 125, 129, "…", 1045, 1091, 1101, 1104, 1111]}, "(0, 0, ζ)": {"ζ = 0": [0, 0, 0, 58, 71, 85, 90, 96, 98, 107, 107, 114, 115, 118, 127, 130, 137, "…", 1054, 1066, 1091, 1133, 1139], "ζ = 1/4*": [29, 34, 53, 58, 71, 81, 90, 93, 94, 101, 109, 117, 117, 118, 126, "…", 1046, 1074, 1089, 1132, 1137], "ζ = 1/2": [49, 50, 63, 63, 75, 76, 89, 89, 95, 95, 106, 107, 119, 119, 132, 132, "…", 1037, 1082, 1084, 1133, 1133]}}, "density_of_states": {"bin_width_cm-1": 100, "percent_of_modes": [8, 22, 19, 9, 11, 10, 4, 0, 0, 7, 8, 2]}, "mean_frequency_cm-1": 419, "mean_frequency_by_element_cm-1": {"Cu": 186, "P": 635, "O": 517, "F": 271}, "debye_temperature_of_the_mean_frequency_K": 803, "widest_gap_cm-1": 292, "branch_groups": [{"branches": 60, "range_cm-1": [0, 429], "kinetic_energy_percent": {"O": 40, "Cu": 38, "F": 15}}, {"branches": 8, "range_cm-1": [441, 509], "kinetic_energy_percent": {"O": 50, "F": 38}}, {"branches": 8, "range_cm-1": [535, 596], "kinetic_energy_percent": {"O": 74, "P": 23}}, {"branches": 4, "range_cm-1": [608, 651], "kinetic_energy_percent": {"O": 75, "P": 21}}, {"branches": 4, "range_cm-1": [943, 964], "kinetic_energy_percent": {"O": 86, "P": 13}}, {"branches": 12, "range_cm-1": [981, 1139], "kinetic_energy_percent": {"O": 65, "P": 34}}], "zero_point_energy_meV_per_atom": 77.8, "vibrational_free_energy_meV_per_atom": {"50 K": 78, "100 K": 76, "200 K": 66, "298 K": 50, "600 K": -35, "1000 K": -200}, "vibrational_entropy_J_per_K_mol_atoms": {"50 K": 1.4, "100 K": 5.2, "200 K": 13.0, "298 K": 19.4, "600 K": 33.6, "1000 K": 45.4}, "isochoric_heat_capacity_J_per_K_mol_atoms": {"50 K": 3.1, "100 K": 8.1, "200 K": 14.4, "298 K": 17.8, "600 K": 22.3, "1000 K": 23.9}, "isochoric_specific_heat_at_298_K_J_per_g_K": 0.591, "mean_on_site_force_constant_N_per_m": {"Cu": 179, "P": 963, "O": 345, "F": 104}, "rms_displacement_along_one_axis_at_298_K_Å": {"Cu": 0.096, "P": 0.064, "O": 0.089, "F": 0.111}, "rms_displacement_along_one_axis_at_0_K_Å": {"Cu": 0.045, "P": 0.038, "O": 0.057, "F": 0.066}, "rms_displacement_by_axis_at_298_K_Å": {"Cu": {"a": 0.08, "b": 0.109, "c": 0.084}, "P": {"a": 0.065, "b": 0.063, "c": 0.065}, "O": {"a": 0.095, "b": 0.089, "c": 0.086}, "F": {"a": 0.083, "b": 0.114, "c": 0.11}}}, "ground_state": {"method": "r²SCAN", "program": "dft", "energy_above_hull_meV_per_atom": 0, "magnetic_order": "antiferromagnetic"}, "notes_on_the_results": {"notes": ["The zone's boundary is listed only where a wave doubles the cell. The softest mode there has 90% of its kinetic energy on Cu, and moves the atoms mostly along b. Cu moves furthest.", "The forces are those of its calculated antiferromagnetic order at 0 K.", "The remaining notes are on the crystal's structure and ground state.", "Without a U, the gap in r²SCAN of a compound with moments on an open d shell can be several times too narrow."]}, "run_times": {"this_property": ["r²SCAN single point, 433 runs (spin-polarised): from 97 s (64 atoms, 48 k-points) to 8.5 min (128 atoms, 24 k-points) on 16 vCPUs, summing to 38 h.", "PBEsol+U single point, 3 runs (64 atoms, spin-polarised): from 31 s (18 k-points) to 60 s (60 k-points) on 16 vCPUs (AMD EPYC), summing to 2.1 min.", "PBEsol+U search for the lowest filling of the orbitals (64 atoms, 6 k-points, spin-polarised, light settings): 2.0 min on 16 vCPUs (AMD EPYC).", "PBEsol+U relaxation (64 atoms, 18 k-points, spin-polarised, 7 steps): 63 s on 16 vCPUs (AMD EPYC).", "PBEsol+U single point with band energies, 2 runs (64 atoms, 60 k-points, spin-polarised): 2.3 min (bands at 61 k-points) and 2.7 min (bands at 82 k-points) on 16 vCPUs (AMD EPYC).", "PBEsol+U DFPT permittivity and Born charges with their ground state (64 atoms, 30 k-points, 48-point k-mesh for the field's response in a reduced basis, spin-polarised): 27 min on 32 vCPUs (AMD EPYC).", "phonopy, phonon spectrum and thermal properties from given force constants (32 atoms): 21 s on 4 vCPUs (AMD EPYC).", "phonopy, phonon density of states from given force constants (32 atoms): 10 s on 4 vCPUs (AMD EPYC).", "phonopy, phonon dispersion from given force constants (32 atoms): 2 s on 4 vCPUs (AMD EPYC).", "Together these used 618 vCPU-hours."]}}